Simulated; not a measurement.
{"formula": "La6Ni2Ru", "space_group": "P2_1/c", "property": "Mössbauer parameters", "of": {"nucleus": "99Ru"}, "method": {"name": "r²SCAN", "program": "dft", "known_error": "In our tests its isomer shifts missed 11 measured ones by 0.06 mm/s on average, of a range of 1.9."}, "notes": ["The parameters are for atoms at rest. Velocities are for the γ ray of 89.4 keV. The coupling is eQVzz, for the excited level's tabulated quadrupole moment Q of +231 mb (Stone, IAEA, INDC(NDS)-0833, 2021).", "The isomer shift is against Ru metal, from the density at the nucleus by a straight line that is fitted to the measured shifts of 11 sites. Four of those are complex ions, which we calculated in salts of our own choice. We haven't compared this nucleus's calculated couplings with measured ones.", "Where the asymmetry is near 1, the signs and Vzz's axis say little."], "structure": {"cell": {"a": 6.842, "b": 7.335, "c": 12.278, "beta": 119.82}, "sites": [["La", "4e", 0.0822, 0.0688, 0.2458], ["La", "4e", 0.2647, 0.6819, 0.0863], ["La", "4e", 0.3967, 0.1817, 0.0715], ["Ni", "4e", 0.3294, 0.1055, 0.7827], ["Ru", "2a", 0, 0, 0]], "relaxed_in": "r²SCAN", "starting_structure": "a calculated one from the Alexandria database"}, "values": {"sites": {"Ru": {"isomer_shift_mm_per_s": 0.44, "quadrupole_coupling_mm_per_s": 0.2, "Vzz_1e21_V_per_m2": 2.54, "asymmetry": 0.98}}}, "ground_state": {"method": "r²SCAN", "program": "dft", "energy_above_hull_meV_per_atom": 51, "magnetic_order": "none"}, "notes_on_the_results": {"notes": ["At Ru the asymmetry is so near 1 that the quadrupole coupling and Vzz have no sign.", "By Löwdin's projections, Ru's d orbitals hold 7.54 electrons, and dxy + dx²−y² − (dxz + dyz)/2 − dz² is +0.02, with z along the axis of Vzz. These counts move charge from anions to cations, so they compare only between sites with like neighbours, and to about 0.03 electron. A positive imbalance makes Vzz more positive, but uneven p orbitals, which aren't counted, often outweigh it."]}, "run_times": {"this_property": ["r²SCAN single point with electric field gradients, 2 runs (18 atoms): 32 s (180 k-points) and 74 s (360 k-points) on 16 vCPUs.", "r²SCAN single point (18 atoms, 180 k-points): 43 s on 16 vCPUs (AMD EPYC).", "Together these used 40 vCPU-minutes."]}}